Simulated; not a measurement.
{"formula": "Fe2SnP", "space_group": "Pmmn", "property": "relaxed structure and formation energy", "method": {"name": "r²SCAN", "program": "dft", "known_error": "On magnetic metals in our tests, it missed measured formation enthalpies by 0.08 eV per atom and volumes by 2% on average. Its competing phases and elements may have used any of our builds. Put on one zero, their energies agreed within 0.13 meV per atom in nine of ten, but about one magnetic run in fifty ended in another state."}, "notes": ["A learned potential took the relaxation's first steps, and DFT finished it. No distortion of lower symmetry was looked for, except any that an order of spins or orbitals brings, so the crystal may be unstable against one.", "The values with spin–orbit coupling rest on a further run, with no atom moved and the spins started along c. All the others leave it out.", "The hull is built from a list of measured and predicted phases of these elements, in the same method. Most of those were relaxed by a learned potential and then loosely by DFT, which in a few left the potential's cell as it was.", "In our tests the cohesive energies of 22 transition metals missed by 0.4 eV per atom on average, and a compound carries its elements' errors in proportion.", "The states at the Fermi level are averaged over about 0.1 eV.", "Our list of phases has no other structure of this formula, so none was compared.", "r²SCAN puts the magnetic metals Cr, Fe and Co too low in energy beside many of their compounds, so one that has been made can seem unstable, most of all where that element is among its competing phases. In our tests, the formation energies of CoSb, Co₂P, Zr₂Co, HfCo₂, FeGe, FeSi and Cr₃Si lay about 0.1 to 0.2 eV per atom above measured ones, but those of Pt's alloys with Cr or Fe (CrPt₃, FePt, FePt₃ and Fe₃Pt) lay about as far below. r²SCAN puts grey tin, the reference for Sn, about 0.1 eV per atom too far below white tin, the metal (against the real difference in Mehl et al., arXiv:2010.07168). So a metal's formation energy can be about 0.1 eV too high for each Sn atom, as our fit to measured intermetallics also finds, with a wide scatter. That changes its energy above the hull only where elemental Sn is a competing phase.", "r²SCAN can give a metal moments that are too large, or that the real one lacks, and can choose the wrong order."], "values": {"formation_energy_eV_per_atom": -0.165, "energy_above_hull_meV_per_atom": 79, "cohesive_energy_eV_per_atom": 4.16, "band_gap_eV": 0.0, "states_at_fermi_level_per_eV_per_atom": 0.48, "unenhanced_sommerfeld_coefficient_mJ_per_K2_per_mol_of_atoms": 1.13, "density_g_per_cm3": 7.27, "volume_Å3_per_atom": 14.94, "magnetic_order": "antiferromagnetic", "kind_of_order_is_decided_in_this_method": true, "net_moment_μB_per_formula_unit": 0.0, "formation_energy_with_spin_orbit_eV_per_atom": -0.165, "band_gap_with_spin_orbit_eV": 0.0, "states_at_fermi_level_with_spin_orbit_per_eV_per_atom": 0.48, "dimensions_of_bonding": 3, "is_polar": false, "nearest_neighbours_Å": {"Fe–P": 2.22, "Fe–Sn": 2.73}, "neighbours": {"Fe": "3 P (1 at 2.22 and 2 at 2.26 Å), 4 Fe (1 at 2.72, 2 at 2.88 and 1 at 2.90 Å) and 3 Sn (2 at 2.73 and 1 at 2.75 Å)", "Sn": "6 Fe (4 at 2.73 and 2 at 2.75 Å) and 6 Sn (2 at 3.36 and 4 at 3.37 Å)", "P": "6 Fe (2 at 2.22 and 4 at 2.26 Å) [PFe₆ trigonal prism]"}, "lowest_mixture_of_other_formulas": [{"formula": "Fe3P", "space_group": "I-4", "share_of_atoms": 0.5, "formation_energy_eV_per_atom": -0.264, "structure_is_from": "the Materials Project"}, {"formula": "FeP", "space_group": "Pnma", "share_of_atoms": 0.25, "formation_energy_eV_per_atom": -0.45, "structure_is_from": "the Materials Project"}, {"formula": "Sn", "share_of_atoms": 0.25}], "energy_above_that_mixture_meV_per_atom": 79}, "structure": {"origin_choice": 2, "cell": {"a": 3.362, "b": 5.613, "c": 6.331}, "sites": [["Fe", "4e", 0.25, 0.0081, 0.1849], ["Sn", "2a", 0.25, 0.25, 0.5634], ["P", "2b", 0.25, 0.75, 0.9183]], "relaxed_in": "r²SCAN", "before_relaxation": {"source": "a guess, made by putting other elements into another crystal's structure, and relaxing or resizing it with learned potentials", "space_group": "Pmmn", "origin_choice": 2, "cell": {"a": 3.461, "b": 5.516, "c": 6.168}, "sites": [["Fe", "4e", 0.25, 0.0096, 0.1801], ["Sn", "2a", 0.25, 0.25, 0.5715], ["P", "2b", 0.25, 0.75, 0.908]]}}, "notes_on_the_results": {"notes": ["Through its 3 P, Fe shares edges with 3 Fe, and corners with 9 Fe (Fe–P–Fe 81 to 146°). That count leaves out Sn.", "The formation energy is relative to ferromagnetic bcc Fe, grey Sn and black P (measured enthalpies usually start from red P or else from white P, which lies higher).", "The relaxed crystal is itself among the listed phases, one built by analogy with a form of Ni₂SnP."]}, "run_times": {"relaxation_and_ground_state": ["The learned potential PET-OMat, first guess at the structure, which DFT may not use (8 atoms): 13 s on 4 vCPUs (AMD EPYC).", "r²SCAN single point, 22 runs (8 atoms): from 9 s (270 k-points, light settings) to 33 s (270 k-points, spin-polarised, light settings) on 4 vCPUs (AMD EPYC), summing to 6.9 min.", "r²SCAN single point, 19 runs (spin-polarised): from 7 s (16 atoms, 160 k-points, light settings) to 18 s (16 atoms, 378 k-points) on 16 vCPUs (AMD EPYC), summing to 3.3 min.", "r²SCAN relaxation, 5 runs (spin-polarised): from 12 s (8 atoms, 350 k-points, 3 steps) to 24 s (16 atoms, 180 k-points, 8 steps) on 16 vCPUs (AMD EPYC), summing to 89 s.", "r²SCAN single point with band energies (16 atoms, 378 k-points, bands at 183 k-points, spin-polarised): 36 s on 16 vCPUs (AMD EPYC).", "r²SCAN single point with density of states (16 atoms, 135 k-points, 1,080-point k-mesh for the density of states, spin-polarised): 26 s on 16 vCPUs (AMD EPYC).", "r²SCAN+SOC single point with density of states (16 atoms, 135 k-points, 1,080-point k-mesh for the density of states): 2.0 min on 16 vCPUs (AMD EPYC).", "Together these used 2.6 vCPU-hours."]}}